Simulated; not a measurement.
{"title": "HF breaking the Si–N back bond of (*N)(*O)₂SiF, with NH₃ as the proton's relay, on amorphous Si₂N₂O with 1.7 NH₂, 3.4 OH and 3.4 NH per nm², at site 2", "sort": "cleavage of a back bond", "process": "chemical etching, by neutral molecules or atoms in a vacuum, with no ions, light or solvent", "equation": "(*N)(*O)₂SiF + HF(g) + NH₃(g) → (*O)₂SiF₂ + *NH + NH₃(g)", "notation": "A star marks an atom that is bound to the rest of the solid, a dot a dangling bond, and (g) one molecule or atom in the gas.", "surface": "amorphous Si₂N₂O with 1.7 NH₂, 3.4 OH and 3.4 NH per nm². On the reacting Si atom, F took the place of NH₂. The values are those of this slab's site 2 alone, and a glass's other sites can differ widely, even with the same formula.", "molecules": ["HF, hydrogen fluoride", "NH₃, ammonia"], "series": [{"series": "A molecule breaks one of a surface atom's bonds (the etchant: HF; the surface: amorphous Si₂N₂O with 1.7 NH₂, 3.4 OH and 3.4 NH per nm²; the site: 2; the bond: to *N (a back bond); the atom's end groups: F; the atom's bonds to the solid: 3)", "what_changes": "the proton's relay", "here": "NH₃"}, {"series": "A molecule breaks one of a surface atom's bonds (the etchant: HF; the proton's relay: NH₃; the surface: amorphous Si₂N₂O with 1.7 NH₂, 3.4 OH and 3.4 NH per nm²; the site: 2; the atom's end groups: F; the atom's bonds to the solid: 3; the kind of bond: one to the solid)", "what_changes": "the bond", "here": "to *N (a back bond)"}, {"series": "A molecule breaks one of a surface atom's bonds (the etchant: HF; the proton's relay: NH₃; the surface: amorphous Si₂N₂O with 1.7 NH₂, 3.4 OH and 3.4 NH per nm²; the site: 2; the bond: to *N (a back bond); the atom's bonds to the solid: 3)", "what_changes": "the atom's end groups", "here": "F"}, {"series": "A molecule breaks one of a surface atom's bonds (the etchant: HF; the proton's relay: NH₃; the atom's end groups: F; the atom's bonds to the solid: 3; the kind of bond: one to the solid)", "what_changes": "the surface and its site, and where an atom has unlike bonds the one that breaks", "here": "amorphous Si₂N₂O with 1.7 NH₂, 3.4 OH and 3.4 NH per nm²; site 2; (*N)(*O)₂SiF; bond to *N (a back bond)"}, {"series": "A molecule breaks one of a surface atom's bonds (the etchant: HF; the proton's relay: NH₃; the surface: amorphous Si₂N₂O with 1.7 NH₂, 3.4 OH and 3.4 NH per nm²; the site: 2; the atom's end groups at first: F; the kind of bond: one to the solid; the earlier steps' gas: HF)", "what_changes": "the number of earlier steps on that atom, and where an atom has unlike bonds the one that breaks", "here": "0, (*N)(*O)₂SiF, bond to *N (a back bond)"}], "method": {"slab": "The slab was cut from a glass that learned NEP potentials quenched from the melt, and that r²SCAN+rVV10 relaxed to zero stress. Its lower part is held, and the cut bonds there are capped with H. The learned PET-MAD-S 1.6 annealed both the glass and the slab's top, and r²SCAN+rVV10 then chose among several forms. For this record DFT relaxed all but the 43 held atoms of the slab's 113 (Si₃₅N₃₇H₂₂O₁₈F), in a periodic cell of 10.92 by 10.79 Å at 90° (1.18 nm²) that is 27.5 Å high. The cell's sides and the held atoms' places were set beforehand, with our DFT code, another plane-wave PAW code.", "dft": "Plane-wave PAW DFT in VASP 6.6.1, with a cutoff of 500 eV, the Γ point alone, Gaussian smearing of 0.01 eV and a dipole correction. Each gas is one molecule in a box, at the same cutoff. The PAW datasets are VASP's F_GW_new, H_GW, N_GW_new, O_GW_new and Si, whose projectors are applied in real space on slabs. Structures were converged on r²SCAN+rVV10's own forces, to 0.03 eV/Å unless a doubt says otherwise, by our optimiser, in which a learned potential only chooses the next point. Each energy is then a single point from a fresh start, with its total moment held at a whole number. Where a closed shell on a slab had orbitals that polarise easily, or a narrow gap, a start with opposed moments was tried too, and a triplet if that won, if the gap was narrow or, in r²SCAN+rVV10, if one atom had filled and empty levels close together. A molecule with a small gap was tried at other total moments. Other methods began from r²SCAN+rVV10's moments, and on a slab kept an open shell's total. The lowest state is given, and that search can miss a lower one. The values in HSE06-D3(BJ), rev-vdW-DF2 and RPBE are such single points on r²SCAN+rVV10's structures, and not those methods' own minima or saddles. RPBE has no dispersion term, so can put a state that dispersion binds, as it does a large adsorbed molecule, far too high. Short launches in RPBE start each run, seed its spins, and print the charges of r²SCAN+rVV10's orbitals, which they then hold still. Their energies and forces, of which VASP can warn, aren't used. HSE06's exact exchange is on VASP's coarser grid (PRECFOCK = Fast), which by an estimate puts about 1% of such cases off by 0.02 to 0.05 eV, or over 10% of a small value.", "search": "Paths were searched with the potential PET-MAD (PET-MAD-S 1.6, learned from r²SCAN without spin), with D3(BJ) added. From 1 choice of reacting atoms it relaxed 164 poses with the bonds half made, tried to climb from 16 of them to saddles, and drove the bonds from 16 other starts, and found 6 paths, repeats included. 4 of the lowest paths were then tried in DFT. The record gives one that runs downhill from the gas if there is one, and otherwise the lowest, preferring those without side reactions. Each saddle has a negative curvature in DFT, and was followed down on both sides. A lower path, or another reaction altogether, may exist. Any barrier between the gas and the path's start wasn't searched for in DFT. Beside those counts, a second search from 25 new starts, with another learned potential, offered DFT two further paths. The path that is given came from it. The lowest product was also sought by a second search, from new starts. Adsorbed forms were then sought again, by 350 relaxations on PET-MAD, this time also keeping those in which a proton passes to a base. Some began on the nearby NH₂ groups, which was only tried for hydrogen halides. DFT relaxed 2 of the new forms. DFT also relaxed an adsorbed form that an earlier search had met on this surface, for this step or another. That gave the adsorbed complex, in which one gas lies 6.1 Å from the nearest of the surface's reacting atoms.", "zero_point_terms": "They are harmonic, from the vibrations of 13 atoms at and around the reacting bonds, with all the others held. DFT's are from central differences of 0.03 Å, which soften the turning of an X–H, so that a free H₂'s or HF's reads up to about 200i cm⁻¹. "}, "known_errors": ["Where 17 saddles from the same search were set against experiments, mostly for small molecules on silicon and metals, r²SCAN+rVV10's energy from the gas was off by 0.38 eV on average (70% of their mean size), and too low in 16. Against seven measured activation energies of eliminations from silanes, halodisilanes and germanes in the gas, r²SCAN+rVV10 with zero-point terms was off by 0.18 eV on average (8%), and missed our mark on the changes between like reactions (0.28 eV off, or about 100% of their mean size). On those molecules ωB97M-V (7%) and CCSD(T) (5%) met our marks. The highest step of one atom's removal didn't predict the measured activation energies of eight whole etches of Si and SiO₂, and missed our mark. Three of those, all by halogens or their atoms, had a stage for which no path to a stable product was found, and the other five were off by 0.8 eV on average (about 80%). These checks, and any counts of repeated searches, are from calculations in our DFT code, another code. The quickest 26 of 28 steps that were searched afresh in both codes had the same sort of outcome, though in one a search found only a part of the path. Their r²SCAN+rVV10 barriers and other energies differed by a mean 0.018 eV (under 2%), and by at most 0.05 eV but for two reaction energies (0.13 and 0.28 eV), whose searches probably found different products. The other 2 weren't compared.", "In a random 44 steps with a whole barrier, a harder search from another seed moved that by a mean 0.04 eV (3%), and lowered no highest saddle by over 0.05 eV, but in two it found only a barrier 0.3 or 0.5 eV (5 or 48%) higher. Of eight with a partial or stray path, it lowered one by 1.05 eV (75% of those barriers' mean). Of 11 with no barrier, it gave a saddle in one. ", "Energies are electronic ones, extrapolated to no smearing, with no zero-point, thermal or entropy terms and no spin–orbit coupling. They hold for this slab and coverage, and the slab's size wasn't varied for this case.", "A lower adsorbed form may still lie nearby. "], "doubts": ["This is one patch of 1.2 nm² of one glass, whose sites differ from each other and from other patches'. Its top has tetrahedra that share an edge, which may be unusually reactive.", "Some of these results are doubtful; see the notes after them."], "reacting_bonds": {"mechanism_searched": "The reacting Si atom gains F, and the N atom from which it parts gains H. The proton goes by way of NH₃, which takes it and gives up one of its own.", "site_and_mechanism": "by a relay", "bonds_to_form": ["Si84–F114", "N116–H115", "N77–H117"], "bonds_to_break": ["F114–H115", "N116–H117", "Si84–N77"]}, "values": [{"quantity": "barrier", "definition": "The energy of saddle 2 less that of the adsorbed complex. It's the path's largest rise from a minimum to a later saddle. The path itself starts 0.55 eV above the latter, and no barrier between those two was calculated.", "eV": {"r²SCAN+rVV10": 1.11, "HSE06-D3(BJ)": 1.24, "rev-vdW-DF2": 1.18, "RPBE": 1.4}, "agreement": "The slab's 3 methods with dispersion span 0.13 eV, or 12% of r²SCAN+rVV10's value.", "zero_point_term_to_add_eV": {"r²SCAN+rVV10": -0.1}}, {"quantity": "saddle's energy from the gas", "definition": "The energy of saddle 2 less that of the reactants apart. It's negative where the saddle lies below the gas's level.", "eV": {"r²SCAN+rVV10": -0.62, "HSE06-D3(BJ)": -0.38, "rev-vdW-DF2": -0.48, "RPBE": 0.51}, "agreement": "The slab's 3 methods with dispersion agree on the sign, and span 0.24 eV, or 39% of r²SCAN+rVV10's value. RPBE, without dispersion, has the opposite sign to r²SCAN+rVV10.", "zero_point_term_to_add_eV": {"r²SCAN+rVV10": 0.12}}, {"quantity": "reverse barrier", "definition": "The energy of saddle 2 less that of intermediate 3. It's the largest such rise on the way back from the path's end.", "eV": {"r²SCAN+rVV10": 0.82, "HSE06-D3(BJ)": 0.82, "rev-vdW-DF2": 0.83, "RPBE": 0.85}, "agreement": "The slab's 3 methods with dispersion span 0.01 eV, or 1% of r²SCAN+rVV10's value.", "zero_point_term_to_add_eV": {"r²SCAN+rVV10": -0.14}}, {"quantity": "adsorption energy", "definition": "The energy of the adsorbed complex less that of the reactants apart. It's negative where the gas binds, and includes a proton's move to a base. Only places near the reacting sites were searched.", "eV": {"r²SCAN+rVV10": -1.73, "HSE06-D3(BJ)": -1.62, "rev-vdW-DF2": -1.66, "RPBE": -0.88}, "agreement": "The slab's 3 methods with dispersion agree on the sign, and span 0.11 eV, or 6% of r²SCAN+rVV10's value. RPBE, without dispersion, has the same sign as r²SCAN+rVV10.", "zero_point_term_to_add_eV": {"r²SCAN+rVV10": 0.22}}, {"quantity": "reaction energy", "definition": "The energy of the products apart less that of the reactants apart. It's negative where the step releases energy. The surface after was relaxed from this path's end, and may not be in its lowest form.", "eV": null, "withheld_because": ["The surface after the step isn't the equation's product, since Si84–N77 formed again as it relaxed."]}, {"quantity": "reaction energy before anything leaves", "definition": "The energy of the path's end less that of the reactants apart.", "eV": {"r²SCAN+rVV10": -1.13, "HSE06-D3(BJ)": -0.9, "rev-vdW-DF2": -0.88, "RPBE": 0.22}, "agreement": "The slab's 3 methods with dispersion agree on the sign, and span 0.25 eV, or 22% of r²SCAN+rVV10's value. RPBE, without dispersion, has the opposite sign to r²SCAN+rVV10.", "zero_point_term_to_add_eV": {"r²SCAN+rVV10": 0.27}}, {"quantity": "desorption energy of what leaves", "definition": "The energy of the products apart less that of the path's end. It includes the surface's relaxation afterwards, and no barrier to it was searched for.", "eV": null, "withheld_because": ["The surface after the step isn't the equation's product, since Si84–N77 formed again as it relaxed."]}], "rate_constants": {"about": "log₁₀ of rates in s⁻¹ over one saddle at one site, by harmonic transition-state theory. Each takes its method's energies, and r²SCAN+rVV10's quantum vibrations of the atoms that the zero-point terms cover, with those under 50 cm⁻¹ raised to that. The spread is that of the methods with dispersion. It isn't the whole error, since tunnelling, other paths, anharmonic motion and the other atoms' entropy are left out. None is given where a barrier is too low for the theory, or from a molecule that the method binds by under 3kT. They haven't been checked against measurements, and aren't rates of growth or etching.", "tables": [{"of": "From the adsorbed complex over saddle 2.", "rates": [{"celsius": 25, "log10_per_second": {"r²SCAN+rVV10": -4.3, "HSE06-D3(BJ)": -6.6, "rev-vdW-DF2": -5.6, "RPBE": -9.2}, "spread_in_decades": 2.3}, {"celsius": 250, "log10_per_second": {"r²SCAN+rVV10": 3.2, "HSE06-D3(BJ)": 1.9, "rev-vdW-DF2": 2.5, "RPBE": 0.4}, "spread_in_decades": 1.3}, {"celsius": 600, "log10_per_second": {"r²SCAN+rVV10": 7.3, "HSE06-D3(BJ)": 6.5, "rev-vdW-DF2": 6.8, "RPBE": 5.6}, "spread_in_decades": 0.8}]}, {"of": "Backwards from intermediate 3 over saddle 2. The molecule can desorb instead, so this doesn't rank gases by how readily they react.", "rates": [{"celsius": 25, "log10_per_second": {"r²SCAN+rVV10": 1.2, "HSE06-D3(BJ)": 1.3, "rev-vdW-DF2": 1.2, "RPBE": null}, "spread_in_decades": 0.1}, {"celsius": 250, "log10_per_second": {"r²SCAN+rVV10": 6.4, "HSE06-D3(BJ)": 6.4, "rev-vdW-DF2": 6.4, "RPBE": null}, "spread_in_decades": 0.0}, {"celsius": 600, "log10_per_second": {"r²SCAN+rVV10": 9.2, "HSE06-D3(BJ)": 9.2, "rev-vdW-DF2": 9.2, "RPBE": null}, "spread_in_decades": 0.0}]}]}, "notes": ["In the adsorbed complex a proton is already shared or has passed to a base, and no other bond has changed. That is the lowest state found before the highest saddle.", "Where two minima follow each other on the path, the saddle between them wasn't located. They can differ in conformation or in bonding."], "states": {"about": "All of these are r²SCAN+rVV10's, unless a key names another method. An atom's number is its place in the cell, and a bonded neighbour is any atom within about 1.3 times the sum of the covalent radii, which at a saddle can be a mere contact. Energies count from the surface before the step, with any arriving gas far away. An imaginary wavenumber is from DFT's curvature along a direction that the optimiser's model gave, so its size is roughly a lower limit. Stiff vibrations are the harmonic ones above 1300 cm⁻¹, of the atoms around the reacting bonds alone. A slab's gap and edges are those of the whole thin slab at its k-points, surface states and underside included, so they aren't the material's own. Where a molecule has no bound empty level, its LUMO is a state of its box. The dipole is the whole cell's, and is positive where its positive end is on top. Bader's charges are from VASP's smooth valence density, in basins that critic2 found, and in tests lay up to 0.23 e from those of our DFT code (about 6% of Si's, and 10% of H's). ", "in_order": [{"state": "the surface before the step", "is": "a minimum", "lengths_Å": {"Si84–N77": 1.7}, "bonded_neighbours_Å": {"N77": "Si84 1.70, Si64 1.74, Si72 1.78", "Si84": "F113 1.59, O74 1.62, O78 1.62, N77 1.70"}, "bader_charges_e": {"N77": -2.31, "Si84": 3.23}, "gap_eV": {"r²SCAN+rVV10": 4.48, "HSE06-D3(BJ)": 5.27}, "band_edges_from_the_vacuum_eV": {"r²SCAN+rVV10": {"highest_filled": -6.01, "lowest_empty": -1.52}, "HSE06-D3(BJ)": {"highest_filled": -6.69, "lowest_empty": -1.42}}, "dipole_e_Å": -0.38}, {"state": "the first arriving gas", "is": "a molecule of HF", "lengths_Å": {"F114–H115": 0.92}, "stiff_vibrations_per_cm": [4055], "bonded_neighbours_Å": {"F114": "H115 0.92", "H115": "F114 0.92"}, "bader_charges_e": {"F114": -0.77, "H115": 0.77}, "homo_lumo_gap_eV": {"r²SCAN+rVV10": 9.72, "HSE06-D3(BJ)": 10.73}}, {"state": "the second arriving gas", "is": "a molecule of NH₃", "lengths_Å": {"N116–H117": 1.01}, "stiff_vibrations_per_cm": [1663, 1665, 3449, 3570, 3574], "bonded_neighbours_Å": {"N116": "H118 1.01, H117 1.01, H119 1.01", "H117": "N116 1.01"}, "bader_charges_e": {"N116": -1.23, "H117": 0.41}, "homo_lumo_gap_eV": {"r²SCAN+rVV10": 6.21, "HSE06-D3(BJ)": 6.75}}, {"state": "the adsorbed complex", "is": "a minimum off the path, the lowest that was found before the step's heavy atoms react, which may lie at another site", "energy_eV": -1.73, "lengths_Å": {"N116–H115": 1.12, "F114–H115": 1.36, "N116–H117": 1.02, "F114–H110": 1.5, "F114–H105": 1.65}, "stiff_vibrations_per_cm": [1498, 1569, 1691, 1712, 1988, 3203, 3372, 3562], "bonded_neighbours_Å": {"H105": "O104 0.99", "H110": "O109 1.01", "F114": "none", "H115": "N116 1.12", "N116": "H119 1.01, H117 1.02, H118 1.03, H115 1.12", "H117": "N116 1.02"}, "bader_charges_e": {"H105": 0.71, "H110": 0.72, "F114": -0.79, "H115": 0.62, "N116": -1.34, "H117": 0.53, "sum over the atoms from the gas": 0.03}, "gap_eV": {"r²SCAN+rVV10": 4.46, "HSE06-D3(BJ)": 5.24}, "dipole_e_Å": -0.1}, {"state": "the path's start", "is": "a minimum", "energy_eV": -1.18, "lengths_Å": {"Si84–F114": 3.13, "N116–H115": 1.51, "N77–H117": 3.61, "F114–H115": 1.01, "N116–H117": 1.02, "Si84–N77": 1.7}}, {"state": "saddle 1", "is": "a saddle", "energy_eV": -0.77, "lengths_Å": {"Si84–F114": 2.0, "N116–H115": 1.14, "N77–H117": 3.37, "F114–H115": 1.32, "N116–H117": 1.02, "Si84–N77": 1.74}, "angles_deg": {"H115–F114–Si84": 115, "N77–Si84–F114": 82, "F114–H115–N116": 170, "H117–N116–H115": 111, "N116–H117–N77": 84, "Si84–N77–H117": 90}, "stiff_vibrations_per_cm": [1481, 1566, 1634, 1704, 1827, 3289, 3426, 3562], "bonded_neighbours_Å": {"N77": "Si84 1.74, Si64 1.74, Si72 1.78", "Si84": "F113 1.62, F114 2.00, O74 1.63, O78 1.71, N77 1.74", "F114": "Si84 2.00", "H115": "N116 1.14", "N116": "H119 1.01, H117 1.02, H118 1.03, H115 1.14", "H117": "N116 1.02"}, "bader_charges_e": {"N77": -2.28, "Si84": 3.24, "F114": -0.82, "H115": 0.62, "N116": -1.34, "H117": 0.54}, "gap_eV": {"r²SCAN+rVV10": 4.26, "HSE06-D3(BJ)": 4.78}, "dipole_e_Å": 0.36}, {"state": "intermediate 1", "is": "a minimum", "energy_eV": -0.78, "lengths_Å": {"Si84–F114": 1.85, "N116–H115": 1.08, "N77–H117": 3.32, "F114–H115": 1.49, "N116–H117": 1.03, "Si84–N77": 1.76}}, {"state": "intermediate 2", "is": "a minimum", "energy_eV": -0.83, "lengths_Å": {"Si84–F114": 1.64, "N116–H115": 1.02, "N77–H117": 1.85, "F114–H115": 2.06, "N116–H117": 1.06, "Si84–N77": 1.76}}, {"state": "saddle 2", "is": "a saddle", "energy_eV": -0.62, "lengths_Å": {"Si84–F114": 1.62, "N116–H115": 1.02, "N77–H117": 1.26, "F114–H115": 2.54, "N116–H117": 1.37, "Si84–N77": 1.83}, "angles_deg": {"H115–F114–Si84": 93, "N77–Si84–F114": 119, "F114–H115–N116": 102, "H117–N116–H115": 108, "N116–H117–N77": 164, "Si84–N77–H117": 94}, "imaginary_wavenumber_per_cm": 877, "stiff_vibrations_per_cm": [1532, 1547, 1640, 1660, 3440, 3560, 3582], "bonded_neighbours_Å": {"N77": "H117 1.26, Si64 1.78, Si72 1.81, Si84 1.83", "Si84": "F114 1.62, F113 1.79, O78 1.65, O74 1.69, N77 1.83", "F114": "Si84 1.62", "H115": "N116 1.02", "N116": "H119 1.01, H118 1.01, H115 1.02", "H117": "N77 1.26"}, "bader_charges_e": {"N77": -2.18, "Si84": 3.25, "F114": -0.85, "H115": 0.46, "N116": -1.25, "H117": 0.52}, "gap_eV": {"r²SCAN+rVV10": 4.38, "HSE06-D3(BJ)": 5.08}, "dipole_e_Å": 0.03}, {"state": "intermediate 3", "is": "a minimum", "energy_eV": -1.45, "lengths_Å": {"Si84–F114": 1.69, "N116–H115": 1.02, "N77–H117": 1.03, "F114–H115": 2.54, "N116–H117": 2.93, "Si84–N77": 2.02}, "stiff_vibrations_per_cm": [1637, 1653, 3336, 3395, 3507, 3549], "bonded_neighbours_Å": {"N77": "H117 1.03, Si64 1.80, Si72 1.84, Si84 2.02", "Si84": "F114 1.69, F113 1.71, O74 1.69, O78 1.72, N77 2.02, N116 2.05", "F114": "Si84 1.69", "H115": "N116 1.02", "N116": "H115 1.02, H119 1.02, H118 1.02, Si84 2.05", "H117": "N77 1.03"}, "bader_charges_e": {"N77": -2.01, "Si84": 3.26, "F114": -0.87, "H115": 0.47, "N116": -1.36, "H117": 0.47}, "gap_eV": {"r²SCAN+rVV10": 4.4, "HSE06-D3(BJ)": 5.14}, "dipole_e_Å": -0.07, "other_bonds_since_the_reactants": "Si84–N116 formed"}, {"state": "saddle 3", "is": "a saddle", "energy_eV": -0.95, "lengths_Å": {"Si84–F114": 1.63, "N116–H115": 1.02, "N77–H117": 1.0, "F114–H115": 2.61, "N116–H117": 3.61, "Si84–N77": 2.94}, "angles_deg": {"H115–F114–Si84": 74, "N77–Si84–F114": 170, "F114–H115–N116": 71, "H117–N116–H115": 119, "N116–H117–N77": 110, "Si84–N77–H117": 59}, "stiff_vibrations_per_cm": [1318, 1645, 1655, 3379, 3486, 3535, 3674], "bonded_neighbours_Å": {"N77": "H117 1.00, Si64 1.70, Si72 1.72", "Si84": "O74 1.62, O78 1.68, F114 1.63, F113 1.63, N116 2.10", "F114": "Si84 1.63", "H115": "N116 1.02", "N116": "H115 1.02, H119 1.02, H118 1.02, Si84 2.10", "H117": "N77 1.00"}, "bader_charges_e": {"N77": -2.04, "Si84": 3.27, "F114": -0.86, "H115": 0.45, "N116": -1.34, "H117": 0.51}, "gap_eV": {"r²SCAN+rVV10": 4.24, "HSE06-D3(BJ)": 4.89}, "dipole_e_Å": 0.19}, {"state": "the path's end", "is": "a minimum", "energy_eV": -1.13, "lengths_Å": {"Si84–F114": 1.64, "N116–H115": 1.02, "N77–H117": 1.0, "F114–H115": 2.61, "N116–H117": 3.67, "Si84–N77": 3.23}, "stiff_vibrations_per_cm": [1356, 1626, 1651, 3413, 3494, 3527, 3699], "bonded_neighbours_Å": {"N77": "H117 1.00, Si64 1.71, Si72 1.72", "Si84": "F113 1.62, F114 1.64, O74 1.62, O78 1.70, N116 2.03", "F114": "Si84 1.64", "H115": "N116 1.02", "N116": "H115 1.02, H119 1.02, H118 1.02, Si84 2.03", "H117": "N77 1.00"}, "bader_charges_e": {"N77": -2.01, "Si84": 3.27, "F114": -0.87, "H115": 0.46, "N116": -1.36, "H117": 0.49}, "gap_eV": {"r²SCAN+rVV10": 4.45, "HSE06-D3(BJ)": 5.22}, "dipole_e_Å": -0.07, "other_bonds_since_the_reactants": "Si84–N116 formed"}, {"state": "the surface after the step", "is": "a minimum", "lengths_Å": {"Si84–F114": 1.66, "N77–H117": 1.03, "Si84–N77": 2.18}, "stiff_vibrations_per_cm": [3350], "bonded_neighbours_Å": {"N77": "H117 1.03, Si64 1.77, Si72 1.82, Si84 2.18", "Si84": "F113 1.60, F114 1.66, O74 1.62, O78 1.65, N77 2.18", "F114": "Si84 1.66", "H117": "N77 1.03"}, "bader_charges_e": {"N77": -2.02, "Si84": 3.26, "F114": -0.86, "H117": 0.5}, "gap_eV": {"r²SCAN+rVV10": 4.47, "HSE06-D3(BJ)": 5.25}, "band_edges_from_the_vacuum_eV": {"r²SCAN+rVV10": {"highest_filled": -5.85, "lowest_empty": -1.38}, "HSE06-D3(BJ)": {"highest_filled": -6.53, "lowest_empty": -1.28}}, "dipole_e_Å": -0.3}, {"state": "the leaving gas", "is": "a molecule of NH₃", "lengths_Å": {"N116–H115": 1.01}, "stiff_vibrations_per_cm": [1661, 1662, 3443, 3564, 3565], "bonded_neighbours_Å": {"H115": "N116 1.01", "N116": "H119 1.01, H118 1.01, H115 1.01"}, "bader_charges_e": {"H115": 0.39, "N116": -1.2}, "homo_lumo_gap_eV": {"r²SCAN+rVV10": 6.21, "HSE06-D3(BJ)": 6.76}}]}, "structures": {"about": "Positions in Å of the reacting groups and the atoms that hold them, with the vacuum along +z. The minima and saddles are r²SCAN+rVV10's. The slab is periodic in its plane, so two bonded atoms may be printed a cell apart.", "the path's start": "Si64 3.66 3.38 13.59; Si72 3.25 1.12 14.46; O74 6.61 1.06 14.69; N77 4.35 2.46 14.91; O78 6.77 3.74 14.90; Si84 5.99 2.39 15.35; F113 6.19 2.35 16.93; F114 4.34 0.20 16.84; H115 3.88 0.80 17.51; N116 3.07 1.65 18.47; H117 3.24 2.65 18.35; H118 2.09 1.51 18.27; H119 3.24 1.42 19.44", "saddle 1": "Si64 3.67 3.40 13.58; Si72 3.26 1.14 14.42; O74 6.65 1.08 14.67; N77 4.32 2.49 14.91; O78 6.67 3.69 14.79; Si84 5.95 2.30 15.49; F113 6.46 2.71 16.97; F114 5.09 0.87 16.59; H115 4.18 1.29 17.45; N116 3.26 1.62 18.04; H117 3.19 2.64 18.08; H118 2.47 1.30 17.47; H119 3.23 1.21 18.97", "saddle 2": "Si64 3.68 3.34 13.70; Si72 3.21 1.03 14.34; O74 6.51 1.14 14.64; N77 4.28 2.32 15.04; O78 7.01 3.61 14.77; Si84 6.03 2.51 15.52; F113 5.42 3.85 16.53; F114 6.54 1.85 16.92; H115 4.35 2.34 18.10; N116 3.68 1.83 17.53; H117 3.86 2.21 16.23; H118 3.83 0.84 17.67; H119 2.73 2.08 17.80", "saddle 3": "Si64 3.66 3.35 13.63; Si72 3.21 1.08 14.38; O74 6.69 1.13 14.63; N77 4.22 2.37 14.90; O78 6.96 3.70 15.04; Si84 7.02 2.20 15.80; F113 6.02 2.64 17.01; F114 8.57 2.39 16.27; H115 7.54 0.64 17.92; N116 7.15 0.48 16.99; H117 4.49 2.62 15.84; H118 7.67 -0.29 16.56; H119 6.21 0.11 17.13", "the path's end": "Si64 3.66 3.36 13.63; Si72 3.21 1.08 14.37; O74 6.64 1.18 14.59; N77 4.10 2.42 14.99; O78 6.96 3.70 15.07; Si84 7.24 2.17 15.74; F113 6.27 2.39 17.01; F114 8.80 2.55 16.03; H115 8.20 0.54 17.58; N116 7.75 0.44 16.68; H117 4.89 2.48 15.60; H118 8.37 -0.14 16.11; H119 6.93 -0.15 16.82"}, "notes_on_the_results": {"doubts": ["The path's start lies 0.55 eV above the adsorbed complex. No path up to it was converged, so a higher saddle may lie there.", "At the path's end what is to leave is still bonded to an overfull atom (Si84–N116). No sound way on from there was found, so a higher saddle may follow."]}, "run_times": ["r²SCAN+rVV10 relaxation in VASP, with the learned potential PET-MAD choosing the steps (113 atoms): 473 s on 16 vCPUs (AMD EPYC).", "r²SCAN+rVV10 single point in VASP, after a rough start in RPBE, 22 runs (113 to 119 atoms): 188 to 973 s each on 32 vCPUs (AMD EPYC, Intel Xeon).", "search for the lowest product with the learned potential PET-MAD and D3(BJ), 2 runs (115 to 119 atoms): 422 to 600 s each on 16 vCPUs (AMD EPYC).", "search for the step's paths with the learned potential PET-MAD and D3(BJ) (119 atoms): 6,338 s on 16 vCPUs (AMD EPYC).", "starts for a second search with the learned potential PET-MAD and D3(BJ) (119 atoms): 618 s on 8 vCPUs (AMD EPYC).", "searches for saddles and their ends with a learned potential, and not DFT (119 atoms): 106 s on one shared H100.", "single points on a second search's paths with the learned potential PET-MAD and D3(BJ) (119 atoms): 211 s on 4 vCPUs (Intel Xeon).", "r²SCAN+rVV10 relaxation in VASP, with the learned potential PET-MAD choosing the steps, 13 runs (113 to 119 atoms): 196 to 928 s each on 32 vCPUs (AMD EPYC, Intel Xeon).", "r²SCAN+rVV10 relaxation of a molecule in VASP, with the learned potential PET-MAD choosing the steps, 4 runs (2 to 4 atoms): 81 to 119 s each on 8 vCPUs (AMD EPYC, Intel Xeon).", "r²SCAN+rVV10 single point of a molecule in VASP, after a rough start in RPBE, 4 runs (2 to 4 atoms): 94 to 120 s each on 8 vCPUs (AMD EPYC).", "r²SCAN+rVV10 search for saddles and their ends in VASP, with the learned potential PET-MAD choosing the steps, 2 runs (119 atoms): 12,673 to 19,178 s each on 32 vCPUs (AMD EPYC).", "first guesses at the step's saddles with the learned potential PET-MAD and D3(BJ) (115 atoms): 352 s on 16 vCPUs (AMD EPYC).", "relaxations with a learned potential, and not DFT (115 atoms): 66 s on one shared H100.", "checks of the proposed structures with the learned potential PET-MAD and D3(BJ) (115 atoms): 29 s on 8 vCPUs (AMD EPYC).", "rev-vdW-DF2 single point of a molecule in VASP, after a rough start in RPBE, 3 runs (2 to 4 atoms): 27 to 34 s each on 8 vCPUs (AMD EPYC).", "RPBE single point of a molecule in VASP, after a rough start in RPBE, 3 runs (2 to 4 atoms): 16 to 21 s each on 8 vCPUs (AMD EPYC).", "HSE06-D3(BJ) single point of a molecule in VASP, after a rough start in RPBE, 3 runs (2 to 4 atoms): 26 to 30 s each on 8 vCPUs (AMD EPYC).", "rev-vdW-DF2 single point in VASP, after a rough start in RPBE, 8 runs (113 to 119 atoms): 150 to 985 s each on 16 vCPUs (AMD EPYC).", "RPBE single point in VASP, after a rough start in RPBE, 8 runs (113 to 119 atoms): 100 to 970 s each on 16 vCPUs (AMD EPYC, Intel Xeon).", "HSE06-D3(BJ) single point in VASP, after a rough start in RPBE, 8 runs (113 to 119 atoms): 264 to 638 s each on 32 vCPUs (AMD EPYC, Intel Xeon).", "r²SCAN+rVV10 force constants by finite differences in VASP, 8 runs (113 to 119 atoms): 2,849 to 6,530 s each on 32 vCPUs (AMD EPYC, Intel Xeon).", "r²SCAN+rVV10 force constants by finite differences in VASP, 3 runs (2 to 4 atoms): 263 to 481 s each on 8 vCPUs (AMD EPYC).", "search for adsorbed complexes with the learned potential PET-MAD and D3(BJ), 3 runs (119 atoms): 694 to 1,092 s each on 16 vCPUs (AMD EPYC, Intel Xeon)."]}